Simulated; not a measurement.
{"formula": "PbO2", "space_group": "Pa-3", "property": "vacancy", "of": {"defect": "O vacancy", "charge": 0}, "method": {"name": "r²SCAN supercell, relaxed in a fixed cell", "program": "dft", "known_error": "In 25 pure metals the vacancy's energy was 0.3 eV from the measured one on average and up to 1.1 eV off, and O's in twelve oxides 0.8 eV and up to 1.9; no alloy or metallic compound was checked, and of magnetic compounds only two oxides, whose O vacancies were 0.3 and 0.9 eV too high."}, "notes": ["The values leave out spin–orbit coupling."], "caution": "The crystal's structure or ground state is in some doubt; see the notes after the results.", "structure": {"cell": {"a": 5.367}, "sites": [["Pb", "4a", 0, 0, 0], ["O", "8c", 0.3369, 0.3369, 0.3369]], "relaxed_in": "r²SCAN", "starting_structure": "a calculated one from the Materials Cloud three-dimensional crystals database, as copied in the data set Massive Atomic Diversity"}, "values": {"formation_energy_with_its_atom_put_in_its_element_eV": null, "element_as": null, "change_of_net_moment_muB": null}, "ground_state": {"method": "r²SCAN", "program": "dft", "energy_above_hull_meV_per_atom": 35, "magnetic_order": "none"}, "notes_on_the_results": {"notes": ["Its energy isn't settled. The electrons or holes that it frees crowd the bands of so small a supercell, which can make its energy far too high. In a supercell of 48 atoms that repeats every 9.3 Å, the calculation gave 0.67 eV for the vacancy, against O₂ molecules. A lone vacancy's energy in this crystal may be very different, so nothing here counts as a value. A learned potential (PET-OMat) gave DFT its first guess.", "The remaining notes are on the crystal's structure and ground state.", "The crystal lies 35 meV per atom above another structure of this formula, a measured one (COD 9014175) in space group P4_2/mnm.", "The ground state's bands, in r²SCAN, touch or overlap only slightly, and that functional can close a real gap."]}, "run_times": {"this_property": ["The learned potential PET-OMat, relaxations of a supercell with a vacancy (47 atoms, 1 defect position): 43 s on 16 vCPUs (Intel Xeon).", "r²SCAN relaxation in a fixed cell, 3 runs (3×3×3 k-mesh): from 24 s (47 atoms, 6 steps) to 28 s (48 atoms, 6 steps) on 16 vCPUs (AMD EPYC), summing to 77 s.", "r²SCAN single point, 2 runs (12 atoms): 5 s (108 k-points) and 13 s (1,024 k-points) on 4 vCPUs (AMD EPYC).", "r²SCAN single point, 2 runs (47 atoms): 12 s (3×3×3 k-mesh) and 93 s (256 k-points) on 16 vCPUs (AMD EPYC).", "Together these used 61 vCPU-minutes.", "Its runs, timed or not, include those on the perfect crystal, but not any shared ones behind its element's energy."]}}